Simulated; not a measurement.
{"formula": "Bi4Te5Se", "space_group": "C2/m", "property": "Seebeck coefficient against doping and temperature", "of": {"carriers": "holes"}, "method": {"name": "Boltzmann equation at a constant relaxation time, on HSE06's bands with spin–orbit coupling, as our own script fitted them to its levels and r²SCAN's", "program": "The DFT code and BoltzTraP2 26.3.1", "known_error": "In our tests on five undoped semimetals at 300 K, it had the wrong sign in two, and missed the measured coefficients by 8 to 79 μV/K, while it gave another, Fe₂VAl, a false gap of about 1 eV. In later tests with the DFT code on ScAs and WSi₂, whose bands overlap by over 1 eV, it had the right signs, and missed their small coefficients by up to 7 μV/K. Our only test on a doped crystal whose bands overlap by over 0.1 eV in r²SCAN was Cu₃SbSe₄, which is really a semiconductor, and there it missed measured coefficients by up to 370 μV/K. Our checks add no k-points between the lines that a note describes, so a value can occasionally be off by several times what they show, above all where many bands cross near an edge, as in a supercell."}, "notes": ["Each mass is that of one parabolic band with as many holes and the same conductivity or Seebeck coefficient. Those are of the holes alone, and count the undoped crystal's own among them.", "The values without an axis are for grains of all orientations side by side. In so low a symmetry the axes are the conductivity's principal ones, which are found anew at each doping and temperature.", "While one sign of carrier conducts, the coefficient depends on how the relaxation time changes with energy, and not on its length. The second set of values has scattering in proportion to the density of states, which in doped crystals missed measurements by more, nearly always falling short, and sometimes had the wrong sign. Among undoped semimetals it had the measured sign in CoSi, NbP, NbAs, TaAs and ScAs, but on r²SCAN's bands not in Fe₂VAl.", "Doping only moves the Fermi level in the static crystal's bands, which is crude at 10²¹ per cm³. Phonon drag and polarons are left out, and whether the crystal can be so doped or so heated isn't calculated."], "caution": "Some of these results are doubtful; see the notes after them.", "structure": {"cell": {"a": 19.264, "b": 4.36, "c": 8.583, "beta": 103.84}, "sites": [["Bi", "4i", 0.1726, 0, 0.5785], ["Bi", "4i", 0.484, 0, 0.2442], ["Te", "2a", 0, 0, 0], ["Te", "4i", 0.3309, 0, 0.6853], ["Te", "4i", 0.3305, 0, 0.1561], ["Se", "2c", 0, 0, 0.5]], "relaxed_in": "r²SCAN+rVV10", "starting_structure": "a calculated one from the Alexandria database"}, "values": {"net_doping_per_cm3": [1e+18, 1e+19, 1e+20, 1e+21], "seebeck_coefficient_microvolt_per_K": {"300 K": [-22, -21, -15, 38], "600 K": [-30, -30, -21, 41], "900 K": [-42, -42, -34, 29]}, "seebeck_coefficient_with_scattering_by_density_of_states_microvolt_per_K": {"300 K": [-56, -57, -61, -23], "600 K": [-73, -74, -80, -71], "900 K": [-76, -76, -82, -98]}, "seebeck_coefficient_by_axis_microvolt_per_K": {"best conducting": {"300 K": [-21, -21, -20, 26], "600 K": [-31, -31, -28, 18], "900 K": [-43, -42, -39, 4]}, "second": {"300 K": [-27, -26, -10, 42], "600 K": [-38, -36, -23, 50], "900 K": [-53, -52, -43, 35]}, "third": {"300 K": [15, 16, 25, 83], "600 K": [50, 52, 70, 119], "900 K": [61, 63, 80, 126]}}, "conductivity_over_relaxation_time_1e18_per_ohm_m_s": {"300 K": [24, 24, 22, 30], "600 K": [28, 28, 26, 30], "900 K": [33, 33, 32, 31]}, "conductivity_over_relaxation_time_by_axis_1e18_per_ohm_m_s": {"best conducting": {"300 K": [45, 44, 41, 41], "600 K": [49, 48, 46, 43], "900 K": [55, 55, 53, 47]}, "second": {"300 K": [24, 24, 22, 40], "600 K": [31, 31, 29, 37], "900 K": [40, 39, 38, 38]}, "third": {"300 K": [2.7, 2.7, 2.9, 8.2], "600 K": [3.4, 3.4, 3.6, 8.7], "900 K": [4.4, 4.4, 4.7, 9.1]}}, "undoped_seebeck_coefficient_microvolt_per_K": {"300 K": -22, "600 K": -30, "900 K": -42}, "undoped_seebeck_coefficient_with_scattering_by_density_of_states_microvolt_per_K": {"300 K": -56, "600 K": -73, "900 K": -76}, "undoped_seebeck_coefficient_by_axis_microvolt_per_K": {"best conducting": {"300 K": -21, "600 K": -31, "900 K": -43}, "second": {"300 K": -28, "600 K": -38, "900 K": -53}, "third": {"300 K": 15, "600 K": 50, "900 K": 61}}, "undoped_conductivity_over_relaxation_time_1e18_per_ohm_m_s": {"300 K": 24, "600 K": 28, "900 K": 33}, "undoped_conductivity_over_relaxation_time_by_axis_1e18_per_ohm_m_s": {"best conducting": {"300 K": 45, "600 K": 49, "900 K": 55}, "second": {"300 K": 24, "600 K": 31, "900 K": 40}, "third": {"300 K": 2.7, "600 K": 3.4, "900 K": 4.4}}, "undoped_carriers_of_each_sign_per_cm3": {"300 K": 1.4e+20, "600 K": 1.9e+20, "900 K": 2.6e+20}, "fermi_level_below_the_valence_band_top_eV": {"300 K": [0.17, 0.17, 0.2, 0.33], "600 K": [0.15, 0.15, 0.17, 0.31], "900 K": [0.12, 0.13, 0.15, 0.28]}, "conductivity_mass_in_electron_masses": {"300 K": [0.49, 0.5, 0.58, 0.98], "600 K": [0.65, 0.65, 0.71, 1.1], "900 K": [0.88, 0.89, 0.93, 1.3]}, "seebeck_mass_in_electron_masses": {"300 K": [0.6, 0.61, 0.74, 1.6], "600 K": [0.84, 0.85, 0.94, 1.4], "900 K": [1.1, 1.1, 1.1, 1.4]}, "highest_power_factor_over_relaxation_time_1e10_W_per_m_K2_s": {"300 K": 4.4, "600 K": 5.1, "900 K": null}, "doping_at_that_power_factor_per_cm3": {"300 K": 1e+21, "600 K": 1e+21, "900 K": null}, "seebeck_coefficient_at_that_power_factor_microvolt_per_K": {"300 K": 38, "600 K": 41, "900 K": null}, "overlap_of_these_bands_eV": 0.34}, "ground_state": {"method": "r²SCAN+rVV10", "program": "dft", "energy_above_hull_meV_per_atom": 99, "magnetic_order": "none"}, "notes_on_the_results": {"notes": ["The bands are r²SCAN's, corrected by a fit to HSE06's own levels at 48 k-points. Near the edges the fit misses a point that is left out of it by about 11 meV, on average.", "The bands have an overlap of 0.34 eV, against an overlap of 0.33 eV in r²SCAN with spin–orbit coupling. A narrow gap or an overlap can change much with the method, and these results with it.", "Within 0.3 eV of their top, the valence bands have maxima at the zone-boundary point k = (0, 0, 0.5) (one valley). Here k is in the reciprocal axes of the conventional cell. Valleys with a barrier of under 15 meV between them count as one. Where two bands cross, the interpolation can make the crossing look like a valley.", "The sums count the calculated bands' states within 1.2 eV of the band edges, with BoltzTraP2's limit on the Fermi function's argument (fd._FD_XMAX) set to 60. For the second set, our script finds the mean squared velocity at each energy in bins of 0.005 meV, on up to eight randomly shifted k-meshes.", "BoltzTraP2 interpolated the bands from 2,184 k-points that symmetry leaves distinct, and misses further points near the edges by about 1 meV. The crystal's lattice planes lie up to 9.4 Å apart, so each k-point near a band edge was put on a line of 12 across the zone, at right angles to those planes. As a check, the sums were repeated with lines of half as many, and with a Fourier series that is smoother from one line to the next, and on a coarser mesh of the interpolated bands, each time with other random shifts. That changes the given tables of Seebeck coefficients and conductivities by 3% or less, with a coefficient's size taken as at least 86 μV/K and at most 500. Any that it changes by over 5%, or doesn't give, is null, as is an axis's coefficient wherever its conductivity is. So is any mass or power factor that rests on one, or itself changes by over 10%, or whose best doping isn't settled.", "If the real crystal has a gap, even HSE06 may leave it too narrow or closed, since the structure was relaxed without one, which can move the bonds that set it.", "The undoped crystal's own electrons and holes change the coefficient by 10 μV/K or more up to 10²¹ per cm³ at 300 K, up to 10²¹ at 600 K and up to 10²¹ at 900 K, and the second set's often at heavier doping and lower temperature too. Those values, of which some even have their sign reversed, hang on the overlap, and on giving electrons and holes the same relaxation time.", "The undoped values hang on the overlap, and the coefficient above all on the assumption that electrons and holes have the same relaxation time.", "The highest power factor is sought among the dopings of 10¹⁷ to 10²¹ per cm³ that give the coefficient the carriers' own sign, and leave the Fermi level within 0.5 eV of the overlap. At 300 and 600 K it is still rising at one of those limits. At 300 and 600 K its coefficient is under 100 μV/K in size, so the carriers' own conduction of heat would leave a poor thermoelectric.", "The remaining notes are on the crystal's structure and ground state.", "The ground state's bands, in r²SCAN+rVV10, touch or overlap only slightly, and that functional can close a real gap."]}, "run_times": {"this_property": ["r²SCAN single point (10 atoms, 36 k-points): 9 s on 4 vCPUs (AMD EPYC).", "r²SCAN single point (10 atoms, 288 k-points): 14 s on 16 vCPUs (AMD EPYC).", "r²SCAN single point with band energies, 2 runs (10 atoms, 135 k-points): 12 s (bands at 52 k-points) and 19 s (bands at 196 k-points) on 16 vCPUs (AMD EPYC).", "r²SCAN+SOC single point with band energies, 16 runs (10 atoms, 160 k-points): from 33 s (bands at 6 k-points) to 89 s (bands at 91 k-points) on 16 vCPUs, summing to 17 min.", "Gaussian-process model of a hybrid's correction to the bands, 4 runs: 2 to 4 s each on 4 vCPUs (AMD EPYC), summing to 12 s.", "HSE06+SOC single point with band energies, 4 runs (10 atoms, 15 k-points, light settings): from 71 s to 78 s (both of those: bands at 12 k-points) on 32 vCPUs (AMD EPYC), summing to 4.9 min.", "r²SCAN+SOC single point with band energies, 14 runs (10 atoms, 160 k-points): from 72 s (bands at 99 k-points) to 3.0 min (bands at 100 k-points) on 16 vCPUs (Intel Xeon), summing to 30 min.", "BoltzTraP2, band interpolation and Boltzmann transport, 2 runs (10 atoms, 9 bands, 2,184 irreducible k-points): 1.8 to 1.9 min each on 16 vCPUs.", "BoltzTraP2, band interpolation and Boltzmann transport, 2 runs (10 atoms, 9 bands): 42 s (2,184 irreducible k-points) and 71 s (1,567 irreducible k-points) on 4 vCPUs (AMD EPYC).", "BoltzTraP2, band interpolation and search for valleys (10 atoms, 9 bands, 796 irreducible k-points): 29 s on 4 vCPUs (AMD EPYC).", "Together these used 17 vCPU-hours."]}}